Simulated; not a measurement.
{"fragment": "CCC", "formula": "C3", "face": "Al₃Sc(111)", "about": "Part of a survey of atoms and small clusters of C, B, Si and P, some with N or O, which a precursor or co-reactant might leave in the thermal atomic layer deposition of Al3Sc on itself. The slab was cut from the crystal at rev-vdW-DF2's lattice (a = 4.094 Å), and is 7.3 Å thick, with its lowest 50% of atoms held and Al and Sc outermost. In rev-vdW-DF2 it had the lowest surface energy of 9 endings of 5 low-index faces that aren't polar, each in its smallest cell, at chemical potentials midway between those of the film's equilibria with its two neighbouring solids. In rev-vdW-DF2's tests of this slab with Cl, CO and an adatom, a finer k-mesh than the energies' moved an energy of adsorption by up to 0.03 eV (2.3%), a wider cell (where the site was the same) by 0.04 eV (2.8%), and more held layers by 0.11 eV (7.6%), where the percentages are of those energies' mean size.", "method": "Plane-wave PAW DFT. rev-vdW-DF2 made the structures and vibrations, from starts that learned potentials proposed, and r²SCAN+rVV10, optB88-vdW and RPBE are single points on those structures. optB88-vdW is close kin to rev-vdW-DF2, so their agreement shows little, and RPBE has no dispersion, so it binds large fragments too weakly. A star marks what is adsorbed. Each fragment is alone in its cell on a clean face, where a film that grows is crowded and rough. Energies are electronic, with no zero-point energy unless they say so. The slab is Al48Sc16, with its lowest 32 atoms held, in a cell of 1.16 nm² by 22.5 Å, with a dipole correction. Its k-mesh is 2×2 shifted for structures and 3×3 shifted for energies, which are extrapolated from a Gaussian smearing of 0.2 eV. Each energy had a search for lower electronic states. rev-vdW-DF2's also tested for a magnet, and the other methods have spin only where it found one. Free molecules and solids were relaxed in rev-vdW-DF2 too, in cells and meshes of their own, and each method has one cutoff for them and the slab. Atoms count as bonded within 1.22 times the sum of their covalent radii plus 0.1 Å, and hollows of different stacking aren't told apart. Wavenumbers are with the slab held still, so by the reduced mass the stretch of a bond to one of its atoms is too low, by up to about half where that atom is much the lighter.", "search": "The learned potential PET-MAD relaxed 112 starts, which were made by docking it at random sites. It then tried 64 changes to the lowest. Another learned potential relaxed 144 more starts. DFT relaxed 4 of the proposed structures.", "known_errors": ["Against 9 binding energies of H, O and small molecules on Ru, Rh and Ir, derived from measurements, the mean absolute error was 0.33 eV (29% of the mean size) in rev-vdW-DF2, 0.49 (43%) in r²SCAN+rVV10, 0.33 (29%) in optB88-vdW and 0.29 (25%) in RPBE. In rev-vdW-DF2, all of them were too strong. RPBE's error is mostly that of NH₃ and two alkanes, which it binds too weakly or not at all. In rev-vdW-DF2, 7 differences between them of over 0.2 eV (0.61 on average) were 25% off, and 100% had the right sign. So rev-vdW-DF2 missed our pass mark (0.2 eV and 25%, with differences under 50% off and 85% right in sign). Trends between faces are barely tested. No measured case had a halogen, a precursor or a large ligand, or was on Mo or a compound.", "No measured case had B, Si, P, a bare cluster or a C–C scission, and the error in an energy of formation grows with each atom.", "A random 75 early fragments were searched again, about three times as hard and from another seed. In rev-vdW-DF2 that found a state over 0.1 eV lower (3% of a mean formation energy) in 6 of them, by at most 0.8 eV. The larger ones among them had had about 50 to 65 starts on PET-MAD, where later ones have 112."], "first_starts_that_became_something_else_on_PET-MAD": {"cyclo[CCC]*": 3}, "formation_energy_eV": {"reaction": "3 CH4(g) → CCC* + 6 H2(g)", "rev-vdW-DF2": 5.0, "r²SCAN+rVV10": 5.58, "optB88-vdW": 4.82, "RPBE": 5.9, "range": "1.08 eV, 20% of their mean size (0.76 eV without RPBE)", "signs": "agree"}, "formation_energy_per_atom_eV": {"rev-vdW-DF2": 1.67, "r²SCAN+rVV10": 1.86, "optB88-vdW": 1.61, "RPBE": 1.97}, "in_rev-vdW-DF2": {"bonded": "C to 2 Al and 1 Sc (×2); C to 1 Sc", "bonds_to_the_slab_Å": {"C1–Al(s)": [2.04, 2.07], "C1–Sc(s)": [2.33], "C2–Sc(s)": [2.2], "C3–Al(s)": [2.04, 2.07], "C3–Sc(s)": [2.33]}, "own_bonds_Å": {"C1–C2": 1.33, "C2–C3": 1.33}, "bader_charge_e": -2.98, "bader_charges_e": {"C1": -1.27, "C2": -0.44, "C3": -1.27}, "work_function_eV": {"clean": 4.43, "with_it": 4.61}, "d_band_centre_of_the_bonded_atoms_when_clean_eV": 1.95, "largest_move_of_a_slab_atom_Å": 0.4, "wavenumbers_cm-1": "286 300 353 380 385 559 622 1183 1608", "poses_and_their_eV_above_it_on_the_structures_mesh": [["C to 2 Al and 1 Sc (×2); C to 1 Sc", 0.0], ["C to 2 Al and 1 Sc (×2); C to 1 Al", 0.06], ["C to 2 Al and 1 Sc (×2); C to 1 Al", 0.12], ["C to 2 Al and 1 Sc (×2); C to 1 Sc", 0.18]], "structure_Å": "C1 0.00 0.00 1.28; C2 0.68 1.11 1.57; C3 1.30 2.25 1.28; Sc(s) -0.26 1.65 -0.35; Al(s) -1.60 -0.90 0.39; Al(s) 1.29 -1.02 0.02; Al(s) 2.83 1.65 0.03; Al(s) 1.28 4.09 0.39"}, "run_times": ["a search for a fragment's poses with the learned potential PET-MAD (67 atoms): 242 s on 16 vCPUs (AMD EPYC).", "relaxations with a learned potential, and not DFT (67 atoms): 21 s on one shared H100.", "rev-vdW-DF2 relaxation of a slab, 5 runs (64 to 67 atoms): 17 to 113 s each on 16 vCPUs (AMD EPYC, Intel Xeon).", "rev-vdW-DF2 single point on a slab, with a search for lower electronic states, 4 runs (64 to 67 atoms): 12 to 382 s each on 16 vCPUs (AMD EPYC, Intel Xeon).", "r²SCAN+rVV10 single point on a slab, with a search for lower electronic states, 2 runs (64 to 67 atoms): 69 to 145 s each on 16 vCPUs (AMD EPYC, Intel Xeon).", "optB88-vdW single point on a slab, with a search for lower electronic states, 2 runs (64 to 67 atoms): 24 to 29 s each on 16 vCPUs (AMD EPYC).", "RPBE single point on a slab, with a search for lower electronic states, 2 runs (64 to 67 atoms): 25 to 70 s each on 16 vCPUs (AMD EPYC, Intel Xeon).", "rev-vdW-DF2 force constants of an adsorbate by finite differences in the DFT code (67 atoms): 150 s on 16 vCPUs (AMD EPYC)."]}